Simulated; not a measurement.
{"formula": "CsAgB2Br8", "space_group": "P-3", "property": "refractive index and optical absorption", "method": {"name": "r²SCAN+rVV10 by independent particles, moved to HSE06's gap, without excitons, local fields, phonons or spin–orbit coupling", "program": "dft", "known_error": "In our tests on 54 crystals with direct gaps over 1.2 eV, it missed the refractive index measured below the gap by 3% on average, while Abbe numbers were about a quarter too high, and absorption near the edge was often only half the measured."}, "notes": ["The onsets rest on HSE06's gap, which is too narrow in such halides, and leave out excitons, which lower a real edge and so take back part of that error. In our tests on five, that gap lay from 1.5 eV under the measured edge of absorption to 0.3 above it.", "The remaining notes are on the crystal's structure and ground state.", "r²SCAN+rVV10 puts Cu's and Ag's filled d levels too high, so such a compound's gap is typically 1 to 2 eV too narrow, and can close."], "values": {"refractive_index_at_long_wavelengths": 1.89, "electronic_permittivity": 3.57, "refractive_index_at_589_nm": 1.93, "refractive_index_at_589_nm_by_polarisation": {"across c": 1.93, "along c": 1.92}, "birefringence_at_long_wavelengths": 0.009, "birefringence_at_589_nm": 0.01, "abbe_number": 34, "onset_of_direct_absorption_at_1_per_μm_eV": 5.07, "onset_above_band_gap_eV": 0.42, "onset_of_direct_absorption_at_10_per_μm_eV": 5.58, "direct_absorption_at_589_nm_per_μm": 0, "efficiency_of_an_ideal_solar_cell_0.5_μm_thick_by_direct_absorption_percent": 0.0}, "structure": {"cell": {"a": 6.418, "c": 9.384}, "sites": [["Cs", "1a", 0, 0, 0], ["Ag", "1b", 0, 0, 0.5], ["B", "2d", "1/3", "2/3", 0.2497], ["Br", "2d", "1/3", "2/3", 0.0348], ["Br", "6g", 0.0255, 0.375, 0.3193]], "relaxed_in": "r²SCAN+rVV10", "starting_structure": "a calculated one from the Alexandria database"}, "ground_state": {"method": "r²SCAN+rVV10", "program": "dft", "energy_above_hull_meV_per_atom": 10, "magnetic_order": "none"}, "notes_on_the_results": {"notes": ["Every transition is moved up by 0.87 eV, which makes the least direct gap 4.82 eV, as in HSE06. The band gap in HSE06 is 4.65 eV, and without phonons nothing is absorbed between the two.", "The transition across r²SCAN+rVV10's least direct gap, at Γ, is forbidden or nearly so: its Kane energy 2|p|²/m is under 0.01 eV. The first transition at that point whose mean Kane energy is 1 eV or more lies 0.62 eV higher.", "Some polarisation reaches 1 per μm at 5.05 eV, and at 5.31 eV all of them do, a spread of 0.26 eV. By axis, it is first reached at 5.05 eV across c and 5.31 eV along c.", "Up to 12 eV, the mean ε₂, smoothed by 0.1 eV, has peaks of 2.8 at 5.9 eV, 3.5 at 6.9 eV, 4.0 at 7.7 eV and 5.5 at 9.7 eV."]}, "run_times": {"this_property": ["HSE06 single point with band energies (12 atoms, 18 k-points, bands at 2 k-points): 10 s on 16 vCPUs (AMD EPYC).", "r²SCAN+rVV10 single point with independent-particle optics (12 atoms, 48 k-points, 105 bands, k·p interpolation between the k-points): 56 s on 4 vCPUs (Intel Xeon).", "r²SCAN+rVV10 single point with independent-particle optics (12 atoms, 48 k-points, 1 k-point for the optics, 30 empty bands): 32 s on 4 vCPUs (Intel Xeon).", "Together these used 8.5 vCPU-minutes."]}}